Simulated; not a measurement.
{"series": "In on C's site in diamond, at each charge, as a scatterer of heat", "what_changes": "the charge", "about": "These values are gathered from the members' own records, and the series may have further members that aren't given here. A pair of members is compared in the methods that have both. The methods disagree on it if two put it in opposite orders, each by more than any stated margin, and it's otherwise too close to tell if one is within that margin. Signs are counted likewise. A percentage is null where the mean size is within the margin. Agreement between methods doesn't show that they're right.", "quantities": [{"quantity": "the thermal resistivity that 1e20 defects per cm³ add at 300 K, in m K/kW", "methods_and_checks": ["Each value is from VASP's force constants in that method, our T-matrix for one defect, and phono3py's Boltzmann equation, with our own sum over the three lowest branches. HSE06 and PBEsol take part of their force constants from r²SCAN, so the three aren't independent. Scattering by free carriers is left out, and for dopants that give them the measured added resistivity is typically four times r²SCAN's. For other impurities r²SCAN's is typically off by a factor of 1.6, either way. Both missed our pass mark of 1.5. Defects nearly always lower the conductivity, so the tally of signs says little here."], "members": [{"member": "a charge of +1", "note": "It's rough in every method, for a reason that its own record gives.", "r²SCAN": 2.42, "HSE06": 2.21, "PBEsol": 2.4}, {"member": "a charge of −1", "r²SCAN": 1.78, "HSE06": 1.64, "PBEsol": 1.74}], "agreement": {"all methods": {"on_each_member's_sign": {"agree": 2, "disagree": 0}, "on_each_pair's_order": {"agree": 1, "disagree": 0}}, "HSE06 against r²SCAN": {"on_each_member's_sign": {"agree": 2, "disagree": 0}, "on_each_pair's_order": {"agree": 1, "disagree": 0}, "mean_difference": -0.175, "mean_absolute_difference_as_percent_of_the_mean_size": 8.3, "mean_absolute_difference_in_changes_between_members_as_percent_of_their_mean_size": 10.9}, "PBEsol against r²SCAN": {"on_each_member's_sign": {"agree": 2, "disagree": 0}, "on_each_pair's_order": {"agree": 1, "disagree": 0}, "mean_difference": -0.03, "mean_absolute_difference_as_percent_of_the_mean_size": 1.4, "mean_absolute_difference_in_changes_between_members_as_percent_of_their_mean_size": 3.1}}}, {"quantity": "the fall in the conductivity, as a mean over directions, at 300 K with 1e20 defects per cm³, in per cent", "methods_and_checks": ["Each value is from VASP's force constants in that method, our T-matrix for one defect, and phono3py's Boltzmann equation, with our own sum over the three lowest branches. HSE06 and PBEsol take part of their force constants from r²SCAN, so the three aren't independent. Scattering by free carriers is left out, and for dopants that give them the measured added resistivity is typically four times r²SCAN's. For other impurities r²SCAN's is typically off by a factor of 1.6, either way. Both missed our pass mark of 1.5. Defects nearly always lower the conductivity, so the tally of signs says little here."], "members": [{"member": "a charge of +1", "note": "It's rough in every method, for a reason that its own record gives.", "r²SCAN": 84.5, "HSE06": 84.8, "PBEsol": 84.2}, {"member": "a charge of −1", "r²SCAN": 80.1, "HSE06": 80.5, "PBEsol": 79.4}], "agreement": {"margin": 1.0, "all methods": {"on_each_member's_sign": {"agree": 2, "disagree": 0}, "on_each_pair's_order": {"agree": 1, "disagree": 0}}, "HSE06 against r²SCAN": {"on_each_member's_sign": {"agree": 2, "disagree": 0}, "on_each_pair's_order": {"agree": 1, "disagree": 0}, "mean_difference": 0.35, "mean_absolute_difference_as_percent_of_the_mean_size": 0.4, "mean_absolute_difference_in_changes_between_members_as_percent_of_their_mean_size": 2.3}, "PBEsol against r²SCAN": {"on_each_member's_sign": {"agree": 2, "disagree": 0}, "on_each_pair's_order": {"agree": 1, "disagree": 0}, "mean_difference": -0.5, "mean_absolute_difference_as_percent_of_the_mean_size": 0.6, "mean_absolute_difference_in_changes_between_members_as_percent_of_their_mean_size": 9.1}}}, {"quantity": "the guest's mean stiffness against being moved alone, as a change in per cent from that of the atom that it replaces", "methods_and_checks": ["Each value is from VASP's force constants in that method, our T-matrix for one defect, and phono3py's Boltzmann equation, with our own sum over the three lowest branches. HSE06 and PBEsol take part of their force constants from r²SCAN, so the three aren't independent. Scattering by free carriers is left out, and for dopants that give them the measured added resistivity is typically four times r²SCAN's. For other impurities r²SCAN's is typically off by a factor of 1.6, either way. Both missed our pass mark of 1.5."], "members": [{"member": "a charge of +1", "note": "It's rough in every method, for a reason that its own record gives.", "r²SCAN": -16.0, "HSE06": -19.0, "PBEsol": -16.0}, {"member": "a charge of −1", "r²SCAN": 3.0, "HSE06": 0.0, "PBEsol": 2.0}], "agreement": {"margin": 2.0, "all methods": {"on_each_member's_sign": {"agree": 1, "disagree": 0, "too_close_to_tell": 1}, "on_each_pair's_order": {"agree": 1, "disagree": 0}}, "HSE06 against r²SCAN": {"on_each_member's_sign": {"agree": 1, "disagree": 0, "too_close_to_tell": 1}, "on_each_pair's_order": {"agree": 1, "disagree": 0}, "mean_difference": -3.0, "mean_absolute_difference_as_percent_of_the_mean_size": 31.6, "mean_absolute_difference_in_changes_between_members_as_percent_of_their_mean_size": 0.0}, "PBEsol against r²SCAN": {"on_each_member's_sign": {"agree": 1, "disagree": 0, "too_close_to_tell": 1}, "on_each_pair's_order": {"agree": 1, "disagree": 0}, "mean_difference": -0.5, "mean_absolute_difference_as_percent_of_the_mean_size": 5.3, "mean_absolute_difference_in_changes_between_members_as_percent_of_their_mean_size": 5.3}}}]}